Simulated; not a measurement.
{"what": "the Si 2p and O 1s XPS lines at a defect", "defect": "a vacancy of O", "place": "2.2 Å into the amorphous SiO₂ from interface 1, the upper (001) face of Si under SiO₂", "stack": "ZrO₂/SiO₂ on Si(001)", "series": ["XPS lines: the vacancy at site 220 in a stack of HfO₂/SiO₂ on Si(001), and in stacks of the same bonding, by the high-κ layer's share of Zr"], "model": "The clean cell has 289 atoms and is 10.9 × 10.9 Å in the plane. It repeats 16 Å of Si, 6 Å of amorphous SiO₂, 10 Å of amorphous ZrO₂ and 6 Å of amorphous SiO₂, with no vacuum. The cell is a periodic stack of 16 Å of Si(001), at its own r²SCAN lattice in the plane, and 10 Å of amorphous ZrO₂, of about 5.5 g/cm³, with 6 Å of amorphous SiO₂ between them on each side. The channel's two faces have 24 Si–O and 4 Si–H bonds, and 2 Si–Si between their own atoms. The film has just enough oxygen to close every shell. The learned potentials NEP89 and PET-MAD melted the film and cooled it over about 160 ps, with restraints that kept the faces' chosen bonds, the layers and a small dipole, and kept it from crystallising. It was chosen from several such quenches for a clean gap and a weak field in the channel, in r²SCAN, as HfO₂/SiO₂ on Si(001), whose elements were then changed. r²SCAN made and undid 12 defects in it, to let it settle, and relaxed its atoms and its period. A real interface has many local structures, and this is only one model.", "method": "XPS binding energies by ΔSCF in VASP 6.6.1, with plane waves to 420 eV and PAW potentials, in the screened hybrid HSE06, the meta-GGA r²SCAN and the GGA PBEsol, each self-consistent. A binding energy is the total energy with one core electron taken from one atom, less the ground state's, with the atoms held. The valence electrons relax about the hole. The hole is spherical and has no spin, and the other core electrons are frozen, so there are no multiplets, spin–orbit splittings, satellites or widths. The structures were relaxed beforehand in our DFT code's HSE06. The runs have the one k-point (¼, ¼, ¼). The electron leaves the cell, and the hole's periodic images are removed by this study's own solution of Komsa and Pasquarello's model, with the layers' calculated optical permittivities. That leaves a lone hole at its nearest interface, with the thick layer on each side going on for ever, and with any layer of under 8.5 Å between them as it is. No layer has free carriers. The defect has the lowest form that a search found near its site, from starts that were built by rule or proposed by learned potentials. It's named as it was built, and its bonds show what it became. Only a few of the added and near atoms have a hole. Most near ones were picked for a bond to an added atom or for the largest change of their potential in our DFT code, so they aren't typical. Each charge has the spin that a search for lower electronic states found in our DFT code, and keeps it with the hole. Of the charges that stayed at the defect, those given are up to three that HSE06 has lowest as the Fermi level crosses the gap of Si, with the one at its top, and the neutral one of a bare O vacancy. None under −4 was tried, and those over +4 only for some impurities and added protons. The defect's own images are removed by that model too, with static permittivities, and its cell is lined up with the clean stack at the far atoms. The PAW files are H, O, Si_GW and Zr_sv. VASP's warning from BRMIX comes once, as a charged cell's run starts from neutral atoms' densities, and is harmless there. Where mixing didn't settle, a run went on by direct minimisation, and any error from FEXCP is that first try's.", "known_errors": "Against measurements, this study's HSE06 values (r²SCAN's at metals) were off on average by 0.32 eV (28.4%) in 55 shifts of atoms at interfaces or defects (with the right sign in 50 of the 51 of 0.3 eV or more), 0.33 eV (12.1%) in 16 shifts between layers (with the right sign in 16 of the 16 of 0.3 eV or more) and 0.42 eV (42% of a typical shift of 1 eV) in 38 lines counted from another element's or from a metal's Fermi level. Our marks are 25% with nine right signs in ten for each of the first two groups, and 0.5 eV for the third. By those, the first misses. Without GeO₂'s values, whose miss led us to change Ge's PAW file, the first group was 0.29 eV (26.6%) off, and the first misses. 49 more measured values have no calculated one. A measured peak's assignment to a bonding is itself often inferred, and some were measured on another shell, as Ga's and Ge's 3d. Of the shifts in the first two groups, Si's 36 were 0.20 eV (10.8%) off; O's 12 were 0.50 eV (32.1%) off. As a test of the frozen core, HSE06's shifts between gas molecules were set against all-electron ΔSCF in PySCF: Si 2p was, on average over 5 shifts, 0.26 eV (12%) too large; O 1s was, on average over 15 shifts, 0.02 eV (1%) off. In r²SCAN, a cell of twice the area moved six shifts in three clean stacks by up to 0.04 eV (4% of a shift of 1 eV), and a 4 × 4 mesh of k-points by up to 0.01. A shift between two layers includes this model's interface dipole. Its error can only be judged from the band offsets, which have the functional's own error too. In our DFT code's HSE06 its barrier for holes from Si into amorphous SiO₂, as a mean over its interfaces, is 0.61 eV (14%) under the median of 4 laboratories' measurements. Over this study's defects the size checks average 0.02, 0.03 and 0.07 eV at charges 0, ±1 and ±2 (about 9, 3 and 6% of the initial-state changes), though far-reaching forms have none. At ±3 and ±4, where few have one, the correction for the defect's images averages 0.4 eV (25%). No higher charge has one, so those are the least sure. ", "notes": ["A hole and its periodic images can pull an empty level under the filled ones, and the lowest state then has electrons in that level, which sudden photoemission need not put there. Where that happened or was likely, or the run didn't settle, the value is instead that of the state which direct minimisation reaches from the ground state's orbitals, with no empty bands, of which VASP warns. That is so in r²SCAN and PBEsol for O212 in the clean stack, O196 in the clean stack and O142 in the clean stack."], "conventions": "A shift is positive where the binding energy is higher, and counts from a layer's mean line in the clean stack: Si 2p from that of the Si and O 1s from that of the amorphous SiO₂ between interfaces 1 and 2. A mean line is that of the layer's regular inner atoms, with their mean initial state and the mean screening of up to three of them. A shift's initial-state part is that of the core's Kohn–Sham level in the ground state, and its final-state part is the rest, which comes from how the hole is screened. Each binding energy is calculated as a difference from the same line in a gas, and put on an absolute scale by the measured Si 2p at 107.3 eV in SiH₄ (as given in Ozaki, arXiv:1607.05544, 2016) and O 1s at 539.9 eV in H₂O (as given in Huang, J. Chem. Theory Comput., 20, 7990, 2024). A shift uses no measured value. The valence edge of Si is its bulk's, at the layer's middle in the clean stack, in each functional's own bands, and a crystal's includes spin–orbit coupling. Its distance from this cell's last filled level is our DFT code's, with r²SCAN's for PBEsol. A measurement from the Fermi level is higher by that level's height over the edge. An IAO charge is an atom's charge in our DFT code's intrinsic atomic orbitals, in HSE06, without the hole. Atoms keep their numbers in the clean stack. A depth counts from the plane that divides two layers, which an interface's own atoms can lie on either side of. Interface 1 is the upper (001) face of Si under SiO₂. Interface 2 is the first interface of SiO₂ with ZrO₂. Interface 3 is the second interface of SiO₂ with ZrO₂. Interface 4 is the lower (001) face of Si under SiO₂. Added atoms follow the last. A change is an atom's binding energy with the defect, less its own in the clean stack. Places in Å count from the defect's centre, with z across the layers. A size check is what a cell of twice the area, relaxed again, would add to a line's initial-state part, going by the potential at that atom in our DFT code's HSE06. The values don't include it.", "mean_lines_of_the_clean_stack": [{"line": "Si 2p", "layer": "Si", "inner_atoms": 64, "of_which_a_hole_counts_in_the_mean": 1, "shift_eV": "the zero", "Si 2p binding energy from the valence edge of Si, eV": {"HSE06": 99.13, "r²SCAN": 99.28, "PBEsol": 99.59}, "standard_deviation_of_their_initial_state_shifts_in_PBEsol_eV": 0.07, "slope_of_the_layer's_initial_state_shifts_along_z_in_PBEsol_eV_per_nm": 0.03, "part of the line that is screening by the other layers, in the continuum model, eV": 0.02}, {"line": "Si 2p", "layer": "amorphous SiO₂ between interfaces 1 and 2", "inner_atoms": 9, "of_which_a_hole_counts_in_the_mean": 3, "shift_eV": {"HSE06": 3.71, "r²SCAN": 3.8, "PBEsol": 3.41}, "Si 2p binding energy from the valence edge of Si, eV": {"HSE06": 102.83, "r²SCAN": 103.08, "PBEsol": 103.0}, "standard_deviation_of_their_initial_state_shifts_in_PBEsol_eV": 0.22, "slope_of_the_layer's_initial_state_shifts_along_z_in_PBEsol_eV_per_nm": -0.4, "part of the line that is screening by the other layers, in the continuum model, eV": -0.54}, {"line": "O 1s", "layer": "amorphous SiO₂ between interfaces 1 and 2", "inner_atoms": 14, "of_which_a_hole_counts_in_the_mean": 3, "shift_eV": "the zero", "O 1s binding energy from the valence edge of Si, eV": {"HSE06": 531.94, "r²SCAN": 532.26, "PBEsol": 532.42}, "standard_deviation_of_their_initial_state_shifts_in_PBEsol_eV": 0.15, "slope_of_the_layer's_initial_state_shifts_along_z_in_PBEsol_eV_per_nm": -0.4, "part of the line that is screening by the other layers, in the continuum model, eV": -0.54}, {"line": "O 1s", "layer": "amorphous ZrO₂", "inner_atoms": 27, "of_which_a_hole_counts_in_the_mean": 3, "shift_eV": {"HSE06": -1.53, "r²SCAN": -1.6, "PBEsol": -1.51}, "O 1s binding energy from the valence edge of Si, eV": {"HSE06": 530.4, "r²SCAN": 530.66, "PBEsol": 530.91}, "standard_deviation_of_their_initial_state_shifts_in_PBEsol_eV": 0.2, "slope_of_the_layer's_initial_state_shifts_along_z_in_PBEsol_eV_per_nm": 0.16, "part of the line that is screening by the other layers, in the continuum model, eV": 0.01}, {"line": "Si 2p", "layer": "amorphous SiO₂ between interfaces 3 and 4", "inner_atoms": 8, "of_which_a_hole_counts_in_the_mean": 3, "shift_eV": {"HSE06": 3.9, "r²SCAN": 3.99, "PBEsol": 3.58}, "Si 2p binding energy from the valence edge of Si, eV": {"HSE06": 103.03, "r²SCAN": 103.27, "PBEsol": 103.17}, "standard_deviation_of_their_initial_state_shifts_in_PBEsol_eV": 0.51, "slope_of_the_layer's_initial_state_shifts_along_z_in_PBEsol_eV_per_nm": -0.11, "part of the line that is screening by the other layers, in the continuum model, eV": -0.56}, {"line": "O 1s", "layer": "amorphous SiO₂ between interfaces 3 and 4", "inner_atoms": 16, "of_which_a_hole_counts_in_the_mean": 3, "shift_eV": {"HSE06": 0.04, "r²SCAN": 0.03, "PBEsol": 0.01}, "O 1s binding energy from the valence edge of Si, eV": {"HSE06": 531.98, "r²SCAN": 532.29, "PBEsol": 532.43}, "standard_deviation_of_their_initial_state_shifts_in_PBEsol_eV": 0.31, "slope_of_the_layer's_initial_state_shifts_along_z_in_PBEsol_eV_per_nm": -0.11, "part of the line that is screening by the other layers, in the continuum model, eV": -0.55}], "the_same_atoms_in_the_clean_stack": [{"atom": "Si160", "place": "2.4 Å into the amorphous SiO₂ from interface 1", "bonds_angstrom": {"O106": 1.607, "O220": 1.614, "O169": 1.62, "O236": 1.63}, "iao_charge": 1.84, "Si 2p shift, eV": {"HSE06": 3.74, "r²SCAN": 3.84, "PBEsol": 3.45}, "parts_of_PBEsol's_shift_eV": {"initial_state": 1.46, "final_state": 1.99}}, {"atom": "Si251", "place": "2.3 Å into the amorphous SiO₂ from interface 1", "bonds_angstrom": {"O289": 1.6, "O105": 1.618, "O220": 1.618, "O237": 1.632}, "iao_charge": 1.84, "Si 2p shift, eV": {"HSE06": 3.84, "r²SCAN": 3.93, "PBEsol": 3.54}, "parts_of_PBEsol's_shift_eV": {"initial_state": 1.54, "final_state": 2.0}}, {"atom": "O236", "place": "2.9 Å into the amorphous SiO₂ from interface 1", "bonds_angstrom": {"Si160": 1.63, "Si119": 1.633}, "bond_angles_degrees": [135], "iao_charge": -0.92, "O 1s shift, eV": {"HSE06": 0.03, "r²SCAN": 0.01, "PBEsol": 0.03}, "parts_of_PBEsol's_shift_eV": {"initial_state": -0.03, "final_state": 0.06}}], "with_the_defect": [{"charge": "0", "net_spin_moment_mu_B": 0, "Fermi levels at which our DFT code's HSE06 has it lowest of the charges that stayed at the defect, in eV over the valence edge of Si where that layer comes nearest, in a gap of 1.13 eV": [0.0, 1.13], "place": "2.2 Å into the amorphous SiO₂ from interface 1", "new_bonds_angstrom": {"Si160–Si251": 2.51}, "atoms_with_a_hole": [{"atom": "Si160", "which": "1.2 Å from the defect's centre", "place": "2.5 Å into the amorphous SiO₂ from interface 1", "bonds_angstrom": {"O106": 1.616, "O169": 1.633, "O236": 1.663, "Si251": 2.513}, "iao_charge": 1.39, "Si 2p shift, eV": {"HSE06": 3.07, "r²SCAN": 3.09, "PBEsol": 2.78}, "parts_of_PBEsol's_shift_eV": {"initial_state": 1.34, "final_state": 1.44}, "change_eV": {"HSE06": -0.68, "r²SCAN": -0.75, "PBEsol": -0.67}, "parts_of_PBEsol's_change_eV": {"initial_state": -0.12, "final_state": -0.55}, "size_check_eV": -0.04}, {"atom": "Si251", "which": "1.4 Å from the defect's centre", "place": "2.4 Å into the amorphous SiO₂ from interface 1", "bonds_angstrom": {"O289": 1.62, "O105": 1.634, "O237": 1.668, "Si160": 2.513}, "iao_charge": 1.38, "Si 2p shift, eV": {"HSE06": 3.17, "r²SCAN": 3.2, "PBEsol": 2.89}, "parts_of_PBEsol's_shift_eV": {"initial_state": 1.45, "final_state": 1.44}, "change_eV": {"HSE06": -0.67, "r²SCAN": -0.73, "PBEsol": -0.64}, "parts_of_PBEsol's_change_eV": {"initial_state": -0.09, "final_state": -0.55}, "size_check_eV": -0.04}, {"atom": "O236", "which": "2.6 Å from the defect's centre", "place": "2.9 Å into the amorphous SiO₂ from interface 1", "bonds_angstrom": {"Si119": 1.647, "Si160": 1.663}, "bond_angles_degrees": [140], "iao_charge": -0.91, "O 1s shift, eV": {"HSE06": -0.36, "r²SCAN": -0.37, "PBEsol": -0.35}, "parts_of_PBEsol's_shift_eV": {"initial_state": -0.11, "final_state": -0.24}, "change_eV": {"HSE06": -0.38, "r²SCAN": -0.39, "PBEsol": -0.38}, "parts_of_PBEsol's_change_eV": {"initial_state": -0.08, "final_state": -0.3}, "size_check_eV": 0.04}], "near_atoms_angstrom": {"Si160": [-0.88, 0.8, 0.23], "Si251": [1.21, -0.6, 0.17], "O106": [-1.06, 1.48, -1.23], "O105": [1.43, -1.12, -1.36], "O289": [0.82, -1.84, 1.13], "O169": [-0.39, 1.87, 1.36], "O236": [-2.44, 0.45, 0.68], "O237": [2.72, -0.02, 0.58], "Si282": [-0.08, 1.66, 2.93], "Si95": [-0.54, 2.11, -2.63], "Si94": [2.18, -0.56, -2.71], "O190": [1.35, 1.04, 3.31], "O101": [-3.45, -0.22, -1.53], "Si119": [-3.81, -0.2, 0.05], "O127": [-1.19, 0.65, 3.57], "Si138": [1.0, -2.87, 2.36], "O99": [0.59, 3.19, -2.17]}, "PBEsol's initial-state changes of the near atoms' lines, with no hole, eV": {"Si160 2p": -0.12, "Si251 2p": -0.09, "O106 1s": 0.02, "O105 1s": 0.1, "O289 1s": 0.12, "O169 1s": 0.01, "O236 1s": -0.08, "O237 1s": -0.04, "Si282 2p": -0.04, "Si95 2p": -0.02, "Si94 2p": 0.06, "O190 1s": -0.01, "O101 1s": -0.06, "Si119 2p": 0.08, "O127 1s": -0.02, "Si138 2p": 0.05, "O99 1s": 0.0}}], "agreement_of_the_functionals_on_the_changes": {"margin": 0.1, "all methods": {"on_each_atom's_sign": {"agree": 3, "disagree": 0}, "on_each_pair's_order": {"agree": 2, "disagree": 0, "too_close_to_tell": 1}}, "r²SCAN against HSE06": {"on_each_atom's_sign": {"agree": 3, "disagree": 0}, "on_each_pair's_order": {"agree": 2, "disagree": 0, "too_close_to_tell": 1}, "mean_difference": -0.0467, "mean_absolute_difference_as_percent_of_the_mean_size": 8.1, "mean_absolute_difference_in_changes_between_atoms_as_percent_of_their_mean_size": 20.0}, "PBEsol against HSE06": {"on_each_atom's_sign": {"agree": 3, "disagree": 0}, "on_each_pair's_order": {"agree": 2, "disagree": 0, "too_close_to_tell": 1}, "mean_difference": 0.0133, "mean_absolute_difference_as_percent_of_the_mean_size": 2.3, "mean_absolute_difference_in_changes_between_atoms_as_percent_of_their_mean_size": 10.0}}, "median minutes for one hole on 32 CPUs, with each functional starting from the last one's orbitals": {"PBEsol": 6.9, "r²SCAN": 8.9, "HSE06": 55.6}, "run_times": ["single points of the ground state in VASP, in PBEsol, then r²SCAN, then HSE06, 2 runs (288 to 289 atoms): 2,953 to 4,083 s each on 32 vCPUs (AMD EPYC, Intel Xeon).", "single points with a core hole in VASP, in PBEsol, then r²SCAN, then HSE06, 21 runs (288 to 289 atoms): 2,375 to 17,161 s each on 32 vCPUs (AMD EPYC, Intel Xeon).", "single points with a core hole and no empty bands in VASP, from PBEsol's ground state, in PBEsol, then r²SCAN, 3 runs (289 atoms): 620 to 1,334 s each on 32 vCPUs (AMD EPYC, Intel Xeon)."]}